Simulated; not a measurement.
{"formula": "LaRh2Bi3", "space_group": "Pmc2_1", "property": "orbital make-up of the electronic states", "method": {"name": "r²SCAN, with Löwdin's projections of the states", "program": "our DFT code", "known_error": "In our tests on 61 crystals, our DFT code and VASP agreed within 0.05 eV on a centre and 1 point on a share nine times in ten, but another choice of orbitals often changes a share by 10 to 60% of itself, and typically moves a centre by 0.1 eV, or by 0.3 for an early metal's d and 0.7 for a metal's p."}, "notes": ["Our DFT code projects the states on free atoms' orbitals, made orthogonal by Löwdin's method, and our own script averages over energy, so counts and shares are approximate.", "A shell's centre is the mean energy of the middle 80% of its filled states, over all its element's atoms, and its marks are the means around their 10% and 90% points. Its count includes its share of the bonds, so a formally empty shell has one too.", "Energies are from the Fermi level, and states are counted down to −12 eV, or −17 for La 5d, Bi 6s and Bi 6p. A shell may have gaps between its marks, so its centre is a mean and needn't be a level. Weight in a distant band can pull a mark far out, and the centre too.", "Densities of states are of both spins, and are converged to about 5%, except beside narrow peaks and in dips. Those at the Fermi level are averaged over about 0.1 eV, so beside a steep edge they take in its tail.", "The rest of the states lies in shells that aren't named, such as most elements' outer s, or in no orbital, as between the atoms. Most metals' empty p shells aren't projected on, so their neighbours' counts and shares take in part of that weight.", "The d shell of La is wide enough to take in part of the neighbours' states, so its weight in the filled states and at the Fermi level can be too high.", "The f shell of La is empty in the free atom, so its count is mixed in from other states, and its weight in the filled states and at the Fermi level depends much on the projection.", "These states are calculated without spin–orbit coupling, which would split Bi 6p."], "structure": {"cell": {"a": 4.646, "b": 8.437, "c": 7.447}, "sites": [["La", "2a", 0, 0.0713, 0], ["Rh", "2a", 0, 0.3296, 0.2322], ["Rh", "2b", 0.5, 0.158, 0.717], ["Bi", "2a", 0, 0.3418, 0.6268], ["Bi", "2b", 0.5, 0.1641, 0.3339], ["Bi", "2b", 0.5, 0.3874, 0.9821]], "relaxed_in": "r²SCAN", "starting_structure": "a calculated one from the Alexandria database"}, "values": {"filled_shells": {"La 5d": {"electrons_per_atom": 2.2, "centre_eV": -2.45, "lower_mark_eV": null, "upper_mark_eV": -0.5}, "La 4f": {"electrons_per_atom": 0.2, "centre_eV": -1.76, "lower_mark_eV": -3.8, "upper_mark_eV": -0.4}, "Rh 4d": {"electrons_per_atom": 8.5, "centre_eV": -2.14, "lower_mark_eV": -3.7, "upper_mark_eV": -1.0}, "Bi 6s": {"electrons_per_atom": 1.8, "centre_eV": -11.04, "lower_mark_eV": -12.3, "upper_mark_eV": -6.0}, "Bi 6p": {"electrons_per_atom": 3.1, "centre_eV": -3.1, "lower_mark_eV": -5.5, "upper_mark_eV": -0.6}}, "states_at_the_fermi_level_per_eV_per_atom": 0.63, "mean_states_per_eV_per_atom_in_ranges_from_the_fermi_level": {"−1.5 to 0 eV": 0.78, "−0.3 to 0 eV": 0.53, "0 to 0.3 eV": 0.66, "0 to 1.5 eV": 0.47}, "shares_at_the_fermi_level_percent": {"Bi 6p": 45, "Rh 4d": 27, "La 5d": 16, "Bi 6s": 3, "La 4f": 2, "the rest": 7}, "states_at_the_fermi_level_per_eV_per_atom_of_its_element": {"La 5d": 0.6, "La 4f": 0.065, "Rh 4d": 0.5, "Bi 6s": 0.041, "Bi 6p": 0.57}}, "ground_state": {"method": "r²SCAN", "program": "our DFT code", "energy_above_hull_meV_per_atom": 101, "magnetic_order": "none"}, "notes_on_the_results": {"notes": ["Part of La 5d lies far down, among the s bands, which pull its lower mark down to −7.7 eV, so that isn't given as a value.", "Within 1.5 eV of the Fermi level the density of states, per eV and atom and averaged over about 0.1 eV, is highest (1.38) at the lower end of that range. Within 1.5 eV of the Fermi level it is lowest (0.20) at +0.65 eV."]}, "run_times": {"this_property": ["Our DFT code, r²SCAN single point with density of states (12 atoms, 200 k-points, 1,008-point k-mesh for the density of states): 85 s on 16 vCPUs (AMD EPYC)."]}}